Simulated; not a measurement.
{"formula": "CaIrF6", "space_group": "R-3", "property": "electric field gradients and quadrupole couplings", "method": {"name": "r²SCAN", "program": "dft", "known_error": "These runs use the DFT code's usual PAW data, as the ground state did."}, "notes": ["The gradients are for atoms at rest. Vzz is the tensor's principal value of largest size. A coupling is the size of eQVzz/h, for the isotope's tabulated quadrupole moment Q (Stone, IAEA, INDC(NDS)-0833, 2021).", "Spin–orbit coupling is left out, which can move the gradients at and beside Ir. In our tests it moved some heavy elements' by next to nothing, and Bi's in Bi₂Se₃ by over half.", "The gradients are those of the magnetic state, whose order, uneven filling of the orbitals or slight distortion can give a site a gradient or an asymmetry that the structure's symmetry forbids. Where it makes a site's atoms differ, the largest is given. An NQR line leaves out the hyperfine field of that order, which would split it.", "The gradient at Ir depends on how its open d shell is filled, which spin–orbit coupling, left out here, can change. In our tests on four salts of Fe with nearly degenerate d orbitals, the splittings were mostly 1.6 to 3 times too large.", "The remaining notes are on the crystal's structure and ground state.", "The magnetic orders were compared without spin–orbit coupling, which is strong on Ir, and can change which is lowest.", "r²SCAN can choose the wrong magnetic order, or give one to a crystal that really has none."], "caution": "The crystal's structure or ground state is in some doubt; see the notes after the results.", "structure": {"cell": {"a": 5.29, "c": 14.804}, "sites": [["Ca", "3a", 0, 0, 0], ["Ir", "3b", 0, 0, 0.5], ["F", "18f", 0.0325, 0.3752, 0.2441]], "relaxed_in": "r²SCAN", "starting_structure": "a calculated one, made by putting other elements into a structure from the Materials Project or the Crystallography Open Database and relaxing it with the learned potential PET-OMat"}, "values": {"sites": {"Ca": {"Vzz_1e21_V_per_m2": -0.69, "asymmetry": 0.0, "isotope": "43Ca", "quadrupole_coupling_size_MHz": 0.68, "highest_NQR_line_MHz": 0.146}, "Ir": {"Vzz_1e21_V_per_m2": 46.0, "asymmetry": 0.0, "Vzz_axis": "along c", "isotope": "191Ir", "quadrupole_coupling_size_MHz": 908, "highest_NQR_line_MHz": 454}, "F": {"Vzz_1e21_V_per_m2": 16.9, "asymmetry": 0.19}}}, "ground_state": {"method": "r²SCAN", "program": "dft", "energy_above_hull_meV_per_atom": 0, "magnetic_order": "ferromagnetic", "kind_of_order_is_decided_in_this_method": false}, "notes_on_the_results": {"notes": ["By Löwdin's projections in the DFT code, Ir's d orbitals hold 6.69 electrons, and dxy + dx²−y² − (dxz + dyz)/2 − dz² is +0.62, with z along the axis of Vzz. These counts move charge from anions to cations, so they compare only between sites with like neighbours, and to about 0.03 electron. A positive imbalance makes Vzz more positive, but uneven p orbitals, which aren't counted, often outweigh it.", "The gradient at Ir is less sure than the known error says.", "The remaining notes are on the crystal's structure and ground state.", "The magnetic order is undecided, since the lowest states are too close to rank with confidence.", "The gap depends on the order: in r²SCAN and on the same k-points, another state, with opposed spins and no net moment, has a gap that is 0.09 eV wider.", "Without a U, the gap in r²SCAN of a compound with moments on an open d shell can be several times too narrow.", "We don't give the band gap with spin–orbit coupling, which is in doubt."]}, "run_times": {"this_property": ["r²SCAN single point with electric field gradients (8 atoms, 400 k-points, spin-polarised): 61 s on 4 vCPUs (Intel Xeon).", "r²SCAN single point (8 atoms, 400 k-points, spin-polarised): 37 s on 4 vCPUs (AMD EPYC).", "Together these used 6.5 vCPU-minutes."]}}